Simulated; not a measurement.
{"formula": "SbPCl4F6", "space_group": "P4/n", "property": "effective masses", "method": {"name": "r²SCAN+rVV10 without spin–orbit coupling or phonons, as the bare bands' conductivity masses, averaged over each edge's carriers at 300 K", "program": "The DFT code and BoltzTraP2 26.3.1"}, "notes": ["A carrier's mass is the harmonic mean over directions.", "The distance to the next band is the least at one k-point, among the states within 0.1 eV of the edge.", "Spin–orbit coupling on its heavy atoms can change the masses markedly.", "Spin–orbit coupling splits a degenerate valence top, and can make the holes' density-of-states mass lighter.", "The remaining notes are on the crystal's structure and ground state.", "In a crystal of molecules, the gap in r²SCAN+rVV10 was typically 35 to 45% narrower than by G₀W₀ in our tests."], "caution": "Some of these results are doubtful; see the notes after them.", "structure": {"origin_choice": 2, "cell": {"a": 8.397, "c": 6.456}, "sites": [["Sb", "2c", 0.25, 0.25, 0.3445], ["P", "2a", 0.25, 0.75, 0], ["Cl", "8g", 0.0682, 0.698, 0.1741], ["F", "2c", 0.25, 0.25, 0.0527], ["F", "2c", 0.25, 0.25, 0.6385], ["F", "8g", 0.0411, 0.3358, 0.3459]], "relaxed_in": "r²SCAN+rVV10", "starting_structure": "a measured one from the Crystallography Open Database"}, "values": {"electron_mass_mₑ": 2.7, "electron_masses_by_direction_mₑ": {"in the ab plane": 2.0, "along c": 11}, "electron_density_of_states_mass_mₑ": 2.5, "effective_density_of_conduction_states_at_300_K_per_cm3": 1e+20, "conduction_bottom_at": "Γ", "distance_to_the_next_conduction_band_eV": 0.16, "hole_mass_mₑ": 12, "hole_masses_by_direction_mₑ": {"in the ab plane": 8.7, "along c": 38}, "hole_density_of_states_mass_mₑ": 18, "effective_density_of_valence_states_at_300_K_per_cm3": 1.9e+21, "valence_top_at": "Z", "distance_to_the_next_valence_band_eV": 0.0}, "ground_state": {"method": "r²SCAN+rVV10", "program": "dft", "energy_above_hull_meV_per_atom": 136, "magnetic_order": "none"}, "notes_on_the_results": {"notes": ["Two bands meet at the valence top, to within 5 meV.", "The remaining notes are on the crystal's structure and ground state.", "Its volume ends 5% smaller than in the measured structure from which it began. The calculation leaves out thermal and zero-point expansion."], "on_the_method": {"known_error": "We have no test on crystals of molecules or on bands as narrow as its holes', whose masses depend strongly on the functional, and whose real carriers often hop as small polarons."}}, "run_times": {"this_property": ["r²SCAN+rVV10 single point with band energies, 5 runs (24 atoms, 24 k-points): from 19 s (bands at 158 k-points) to 44 s (bands at 320 k-points) on 16 vCPUs, summing to 2.3 min.", "r²SCAN+rVV10 single point with band energies (24 atoms, 24 k-points, bands at 1 k-point): 8 s on 4 vCPUs (AMD EPYC).", "BoltzTraP2, band interpolation and Boltzmann transport (24 atoms, 10 bands, 355 irreducible k-points): 4 s on 4 vCPUs (Intel Xeon).", "Together these used 38 vCPU-minutes."]}}